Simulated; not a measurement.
{"formula": "YAtCl2", "space_group": "C2/m", "property": "spin–orbit splittings at the band edges", "method": {"name": "r²SCAN with spin–orbit coupling", "program": "dft", "known_error": "In our tests on 11 semiconductors with no atom heavier than tellurium, r²SCAN's split-off energies were typically 5% under the measured ones (in Carrier and Wei, arXiv:cond-mat/0403409), while its gaps are usually too narrow, and its spin splittings have had only one test against measurement (Sakano et al., arXiv:1205.3005)."}, "notes": ["The bands, and so the gap, were made self-consistent with spin–orbit coupling, with no atom moved.", "The crystal has an inversion, which with time reversal keeps every level twofold, so no band's spins are split.", "Coordinates of k are in the reciprocal axes of the conventional cell.", "The remaining notes are on the crystal's structure and ground state.", "Nearly all the compounds of At from which the hull is built are copies of like elements' compounds, so a missing competing phase is likelier than usual.", "Spin–orbit coupling, left out unless a result names it, is strong in At. In our r²SCAN tests it raised four astatides' formation energies by 0.2 eV per At atom, lowered KAtF₄'s by as much, and narrowed the astatides' gaps by up to 0.9 eV.", "The gap of a halide in r²SCAN+rVV10 is typically 25 to 35% too narrow, by our tests.", "With spin–orbit coupling a gap in r²SCAN+rVV10 is usually too narrow, so it needn't be nearer the real one than the gap without."], "structure": {"cell": {"a": 6.725, "b": 13.084, "c": 6.483, "beta": 99.42}, "sites": [["Y", "4g", 0, 0.1689, 0], ["At", "4i", 0.2277, 0, 0.2833], ["Cl", "8j", 0.2157, 0.3091, 0.2328]], "relaxed_in": "r²SCAN+rVV10", "starting_structure": "a guess, made by putting other elements into another crystal's structure, with its cell estimated from like compounds, by learned potentials and a fit to DFT's volumes"}, "values": {"r²SCAN_gap_without_the_coupling_eV": 3.27, "r²SCAN_gap_with_the_coupling_eV": 2.72, "valence_top_at": "Γ", "conduction_bottom_at": "zone-boundary point k = (0, 1, 0)", "valence_spin_splitting_meV": 0, "valence_spin_splitting_coefficient_α_eV_Å": 0, "conduction_spin_splitting_meV": 0, "conduction_spin_splitting_coefficient_α_eV_Å": 0}, "ground_state": {"method": "r²SCAN+rVV10", "program": "dft", "energy_above_hull_meV_per_atom": 25, "magnetic_order": "none"}, "notes_on_the_results": {"notes": ["Without the coupling, neither edge is a threefold level that lies clear of the other bands, so no split-off energy is given."]}, "run_times": {"this_property": ["r²SCAN single point, 2 runs (8 atoms): 4 s (36 k-points) and 9 s (135 k-points) on 4 vCPUs (AMD EPYC).", "r²SCAN single point with band energies, 3 runs (8 atoms, 36 k-points): from 5 s (bands at 10 k-points) to 13 s (bands at 66 k-points) on 4 vCPUs (AMD EPYC), summing to 24 s.", "r²SCAN+SOC single point with band energies (8 atoms, 36 k-points, with a search for the band edges over many further k-points): 2.7 min on 16 vCPUs (Intel Xeon).", "Together these used 46 vCPU-minutes."]}}